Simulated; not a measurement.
{"formula": "Ba3PdCu", "space_group": "P2_1/m", "property": "orbital make-up of the electronic states", "method": {"name": "r²SCAN, with Löwdin's projections of the states", "program": "our DFT code", "known_error": "In our tests on 61 crystals, our DFT code and VASP agreed within 0.05 eV on a centre and 1 point on a share nine times in ten, but another choice of orbitals often changes a share by 10 to 60% of itself, and typically moves a centre by 0.1 eV, or by 0.3 for an early metal's d and 0.7 for a metal's p."}, "notes": ["Our DFT code projects the states on free atoms' orbitals, made orthogonal by Löwdin's method, and our own script averages over energy, so counts and shares are approximate.", "A shell's centre is the mean energy of the middle 80% of its filled states, over all its element's atoms, and its marks are the means around their 10% and 90% points. Its count includes its share of the bonds, so a formally empty shell has one too.", "Energies are from the Fermi level, and states are counted down to −12 eV, or −17 for Ba 5p. A shell may have gaps between its marks, so its centre is a mean and needn't be a level. Weight in a distant band can pull a mark far out, and the centre too.", "Densities of states are of both spins, and are converged to about 5%, except beside narrow peaks and in dips. Those at the Fermi level are averaged over about 0.1 eV, so beside a steep edge they take in its tail.", "The rest of the states lies in shells that aren't named, such as most elements' outer s, or in no orbital, as between the atoms. Most metals' empty p shells aren't projected on, so their neighbours' counts and shares take in part of that weight.", "The empty d shell of Ba is projected on for the shares, and not for the counts.", "The d shell of Ba is wide enough to take in part of the neighbours' states, so its weight at the Fermi level can be too high.", "These states are calculated without spin–orbit coupling, which would split Ba 5p."], "values": {"filled_shells": {"Ba 5p": {"electrons_per_atom": 6.0, "centre_eV": -14.37, "lower_mark_eV": -14.7, "upper_mark_eV": -14.1}, "Pd 4d": {"electrons_per_atom": 9.7, "centre_eV": -2.74, "lower_mark_eV": -2.9, "upper_mark_eV": -2.6}, "Cu 3d": {"electrons_per_atom": 9.9, "centre_eV": -2.86, "lower_mark_eV": -3.4, "upper_mark_eV": -2.3}}, "states_at_the_fermi_level_per_eV_per_atom": 0.62, "mean_states_per_eV_per_atom_in_ranges_from_the_fermi_level": {"−1.5 to 0 eV": 0.49, "−0.3 to 0 eV": 0.56, "0 to 0.3 eV": 0.74, "0 to 1.5 eV": 1.27}, "shares_at_the_fermi_level_percent": {"Ba 5d": 72, "Pd 4d": 3, "Cu 3d": 2, "the rest": 24}, "states_at_the_fermi_level_per_eV_per_atom_of_its_element": {"Ba 5d": 0.74, "Pd 4d": 0.082, "Cu 3d": 0.047}}, "structure": {"cell": {"a": 8.709, "b": 4.485, "c": 9.741, "beta": 106.67}, "sites": [["Ba", "2e", 0.1162, 0.25, 0.2531], ["Ba", "2e", 0.3041, 0.25, 0.9438], ["Ba", "2e", 0.6385, 0.25, 0.3916], ["Pd", "2e", 0.6051, 0.25, 0.7942], ["Cu", "2e", 0.0348, 0.25, 0.5544]], "relaxed_in": "r²SCAN", "starting_structure": "a calculated one from the Alexandria database"}, "ground_state": {"method": "r²SCAN", "program": "our DFT code", "energy_above_hull_meV_per_atom": 61, "magnetic_order": "none"}, "notes_on_the_results": {"notes": ["Within 1.5 eV of the Fermi level the density of states, per eV and atom and averaged over about 0.1 eV, is highest (1.76) at +1.00 eV. Within 1.5 eV of the Fermi level it is lowest (0.22) at the lower end of that range."]}, "run_times": {"this_property": ["Our DFT code, r²SCAN single point with density of states, 2 runs (10 atoms, 160 k-points, 840-point k-mesh for the density of states): 37 to 42 s each on 16 vCPUs (AMD EPYC).", "Of these, the runs added for the analysis of the shells (methods run: r²SCAN) used 9.9 vCPU-minutes.", "Of these, the runs added for the analysis of the Fermi level (methods run: r²SCAN) used 11 vCPU-minutes.", "A calculation may also rest on runs that weren't added for it."]}}